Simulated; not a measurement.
{"formula": "RbZn4As3", "space_group": "P4/mmm", "property": "band gap", "method": {"name": "HSE06, without phonons or spin–orbit coupling, but for the values that name the coupling", "program": "dft"}, "notes": ["The change that spin–orbit coupling makes to the gap is from HSE06 made self-consistent with it.", "In our tests on 16 gaps under 4 eV, HSE06 with the coupling was 0.2 eV narrower than measured on average, and it can be 1 eV narrower in an ionic crystal."], "caution": "The crystal's structure or ground state is in some doubt; see the notes after the results.", "values": {"band_gap_eV": 0.69, "gap_type": "direct", "valence_top_at": "Γ", "conduction_bottom_at": "Γ", "least_direct_gap_eV": 0.69, "band_gap_with_spin_orbit_eV": 0.59, "least_direct_gap_with_spin_orbit_eV": 0.59}, "measured": ["Measured: band gap 0.58 eV (polycrystal, Arrhenius fit of intrinsic resistivity above 595 K)."], "structure": {"cell": {"a": 4.147, "c": 10.429}, "sites": [["Rb", "1a", 0, 0, 0], ["Zn", "4i", 0, 0.5, 0.3426], ["As", "1b", 0, 0, 0.5], ["As", "2h", 0.5, 0.5, 0.2109]], "relaxed_in": "r²SCAN", "starting_structure": "a measured one from the Crystallography Open Database"}, "ground_state": {"method": "r²SCAN", "program": "dft", "energy_above_hull_meV_per_atom": 0, "band_gap_eV": 0.3, "magnetic_order": "none"}, "notes_on_the_results": {"notes": ["The remaining notes are on the crystal's structure and ground state.", "Learned potentials relaxed some other structures of this formula and put them higher, and DFT didn't calculate them, so one may still be lower."], "on_the_method": {"known_error": "In our tests on 27 semiconductors to which it gave under 1 eV, HSE06 missed the measured gap by 0.2 eV on average."}}, "run_times": {"this_property": ["HSE06 single point with band energies, 7 runs (8 atoms, 147 k-points): from 18 s (bands at 1 k-point) to 46 s (bands at 9 k-points) on 16 vCPUs, summing to 3.5 min.", "r²SCAN+SOC single point with band energies (8 atoms, 72 k-points, with a search for the band edges over many further k-points): 10 s on 16 vCPUs (AMD EPYC).", "HSE06+SOC single point (8 atoms, 147 k-points): 2.1 min on 16 vCPUs (AMD EPYC).", "HSE06+SOC single point with band energies, 3 runs (8 atoms, 147 k-points): from 2.3 min (bands at 6 k-points) to 3.0 min (bands at 5 k-points) on 32 vCPUs (AMD EPYC), summing to 7.6 min.", "Together these used 5.6 vCPU-hours."]}}